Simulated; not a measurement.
{"material": "amorphous SiO₂/largely crystalline HfO₂ with an oxide layer of 75% Zr and 25% Ga", "family": "dipole layers between amorphous silica and largely crystalline hafnia", "design": {"dopant": "Ga", "codopant": "Zr", "share": 75}, "added_cations_1e14_per_cm2": {"Ga": 1.81, "Zr": 5.44}, "method": "Learned potentials made this structure. NEP89 quenched the two films, and PET-MAD relaxed them, and then, with every mass set to 25 u, melted the middle of the stack at 5000 K, held it at 3200 K for 4.5 ps, cooled it to 1400 K in 9 ps and then to 100 K, and relaxed it. r²SCAN at 500 eV (PAW, Γ point, dipole correction) then relaxed it for up to 12 steps, towards 0.12 eV/Å. Atoms tagged 0 stayed where the potentials put them, and those tagged 2 moved as one body. The undoped stacks' and crystalline oxides' values were calculated beforehand in the DFT code, with the same PAW files. A threshold shift is the vacuum step of a blank, which is the same stack with a layer of HfO₂, less this stack's.", "check_against_measurements": "This method missed its check: for six elements, differences between mean shifts were 0.32 V off, where 0.25 was allowed and predicting no change gives 0.44. That supports a large change's direction, and not its size. The other quantities are unchecked. No measured shift was compared for Ga. No measured shift was compared for Zr.", "limits": "There is no silicon channel, gate metal or fixed charge, and the layer was put at the interface by hand. The potentials have no explicit long-range electrostatics. PET-MAD's energies favour large dipoles more than r²SCAN's do, so it probably exaggerates differences between layers. The slab's free faces can set its gap. The melt's height is fixed by an assumed volume for each oxide, which the added thickness mostly repeats.", "note": "This is one small glass. Its step scatters from glass to glass by 0.6 to 1.2 V, depending on the layer, so only the mean of many is a prediction. A state's shares are as the DFT code divides it among the atoms, and another division would give other shares.", "zero_of_the_shifts": "The blank only adds HfO₂ to HfO₂, which should shift nothing, yet its vacuum step lies 0.26 ± 0.05 V from that of the stack with no layer, for an unknown cause. So the zero of these shifts is unsure by about that much, and those from the blank were mostly more negative than the measured ones. This layer's mean shift is negative from the blank and positive from the stack with no layer, so the calculation doesn't show which way it moves a threshold.", "threshold_shift_of_all_cells_V": {"mean": -0.152, "standard_error": 0.068, "cells": 128, "mean_from_the_stack_with_no_layer": 0.113}, "r2SCAN": {"vacuum_step_hafnia_less_silica_eV": -0.341, "slab_gap_eV": 3.751, "highest_filled_state_shares": {"O": 0.93, "Si": 0.0, "Hf": 0.06, "Zr": 0.01, "Ga": 0.0}, "lowest_empty_state_shares": {"O": 0.33, "Si": 0.01, "Hf": 0.07, "Zr": 0.58, "Ga": 0.01}, "threshold_shift_V": -1.481, "largest_force_left_eV_per_angstrom": 0.106, "dopants": {"Ga": {"effective_coordination_number": 4.21, "oxygen_bond_angstrom": 1.883, "share_of_its_oxygens_on_Si": 0.57, "share_of_its_oxygens_on_Hf": 0.29}, "Zr": {"effective_coordination_number": 5.0, "oxygen_bond_angstrom": 2.054, "share_of_its_oxygens_on_Si": 0.33, "share_of_its_oxygens_on_Hf": 0.74}}, "Si_O_Si_bridges": 42, "oxygens_on_one_Si": 12, "O_O_bonds": 0}, "structure_from_the_learned_potentials": {"cell_angstrom": [10.5, 10.5, 29.0], "elements": "O O Si O O O O O O Si Si Si Si O O Si O Si O O O Si Si O O Si O O Si O O O O Si O Si Si O O Si O O O O O O O O Si O O O Si O O O O Si Si Si Si O Si Si O O O O O Si O O Hf O O Hf O Hf Hf O O O Hf Hf O O Hf O Hf O Hf O O O Hf O Hf O O O O O Hf O O O O O O O O O O O O O O O O Hf O O Hf Hf O O O Hf O O Hf Hf O O O Hf O O Hf Hf O Hf Hf Hf Zr O Zr O O Zr O O Ga Zr O O O Ga Zr O O O O O Zr O O", "tags": "11001001010010001110111011101010100111100110100101100101011000010011101021212121212121112222221211111221222211121111211111121122221122221221212211111111111111111111111", "positions_angstrom": [[8.753, 7.159, 13.568], [4.511, 8.383, 9.957], [0.344, 5.976, 6.204], [9.718, 9.804, 5.392], [4.235, 4.005, 10.545], [4.152, 6.838, 7.89], [7.251, 0.693, 5.276], [7.79, 4.878, 14.258], [0.529, 8.757, 7.511], [6.131, 0.757, 10.821], [0.458, 9.596, 8.883], [3.5, 6.407, 6.464], [7.685, 5.928, 10.684], [6.832, 5.11, 6.754], [0.654, 3.058, 7.935], [5.507, 4.121, 6.622], [6.923, 10.323, 9.75], [9.196, 8.687, 11.207], [7.881, 5.488, 9.158], [6.113, 8.684, 7.896], [2.887, 2.292, 8.953], [4.351, 2.92, 9.348], [8.906, 5.518, 13.294], [4.323, 5.068, 6.007], [0.481, 9.484, 14.672], [1.594, 9.321, 11.529], [6.123, 5.764, 11.099], [5.189, 3.599, 8.13], [1.27, 2.051, 9.007], [5.562, 2.706, 5.75], [5.569, 3.956, 15.407], [8.28, 10.356, 7.48], [7.125, 1.539, 11.764], [6.818, 10.139, 8.163], [4.544, 0.043, 5.36], [0.822, 1.839, 12.058], [4.995, 4.767, 11.76], [5.125, 10.292, 11.678], [9.638, 9.362, 9.8], [5.759, 1.071, 5.914], [3.595, 9.379, 7.511], [8.593, 5.099, 11.758], [5.197, 1.722, 9.968], [9.48, 6.137, 7.133], [6.404, 4.846, 17.931], [8.721, 3.647, 7.484], [3.735, 7.748, 5.502], [1.684, 9.206, 9.912], [0.486, 8.895, 5.877], [0.732, 2.318, 10.504], [0.236, 8.438, 11.963], [1.92, 6.02, 6.681], [4.563, 8.34, 8.315], [1.719, 2.947, 12.834], [1.916, 9.595, 5.432], [8.278, 7.429, 10.801], [0.292, 7.362, 5.307], [4.591, 8.787, 11.516], [6.65, 3.704, 14.208], [8.717, 0.44, 6.008], [3.476, 9.358, 5.882], [0.119, 4.393, 5.725], [10.071, 3.192, 6.719], [4.319, 4.883, 15.919], [9.642, 1.796, 6.007], [0.574, 0.648, 8.507], [3.013, 8.701, 12.14], [1.552, 0.348, 12.035], [5.804, 3.817, 12.815], [8.234, 5.179, 7.621], [8.313, 9.538, 12.239], [5.866, 0.78, 7.51], [6.656, 5.904, 22.197], [3.29, 5.678, 20.057], [4.908, 7.018, 21.906], [4.662, 0.131, 16.117], [6.655, 4.531, 23.669], [5.028, 4.268, 19.456], [1.409, 3.241, 23.297], [6.992, 8.312, 19.198], [3.158, 4.532, 23.668], [8.437, 0.286, 18.12], [8.408, 8.491, 23.293], [3.071, 1.711, 18.465], [1.41, 9.746, 21.71], [3.085, 1.369, 16.197], [6.76, 6.774, 17.718], [8.577, 6.045, 18.166], [3.156, 5.904, 22.194], [3.157, 9.781, 23.669], [10.157, 0.658, 22.193], [10.157, 4.534, 23.67], [3.158, 2.091, 23.724], [6.658, 7.341, 23.722], [1.478, 9.461, 19.591], [1.409, 4.495, 21.713], [8.222, 4.45, 19.498], [10.218, 5.658, 20.063], [7.213, 7.677, 15.948], [3.986, 5.021, 17.509], [6.582, 0.263, 20.019], [8.406, 4.496, 21.714], [8.408, 3.24, 23.296], [10.092, 8.407, 19.479], [10.158, 2.092, 23.721], [3.156, 7.34, 23.719], [4.908, 1.769, 21.906], [10.158, 7.344, 23.721], [3.045, 9.339, 15.533], [7.518, 2.333, 14.359], [8.33, 2.823, 17.951], [8.406, 9.745, 21.709], [4.913, 2.504, 18.205], [10.229, 0.422, 20.042], [1.329, 2.7, 18.119], [4.917, 7.634, 18.107], [8.407, 7.02, 21.905], [10.242, 7.085, 16.191], [6.601, 5.706, 20.142], [6.726, 1.667, 18.487], [1.624, 8.07, 18.037], [4.581, 10.36, 18.065], [10.052, 1.704, 18.379], [6.657, 0.655, 22.196], [6.685, 3.091, 19.957], [2.937, 0.461, 20.032], [10.157, 9.784, 23.662], [1.408, 8.491, 23.293], [4.907, 9.742, 21.712], [1.409, 1.772, 21.906], [8.478, 9.564, 19.667], [1.293, 4.169, 19.641], [4.908, 4.493, 21.711], [6.658, 2.091, 23.722], [6.658, 9.782, 23.668], [4.908, 8.488, 23.295], [3.229, 8.375, 19.914], [8.407, 1.772, 21.905], [3.157, 0.655, 22.197], [0.163, 7.565, 14.42], [1.407, 7.021, 21.904], [5.07, 9.157, 19.599], [10.156, 5.906, 22.197], [4.908, 3.24, 23.295], [10.43, 6.808, 18.182], [1.284, 0.166, 17.902], [7.204, 8.577, 14.219], [2.963, 4.343, 15.184], [8.123, 10.32, 14.559], [3.114, 6.773, 18.423], [10.498, 5.36, 13.624], [2.039, 6.919, 14.104], [8.325, 0.872, 12.922], [1.311, 0.258, 15.897], [4.557, 6.445, 15.408], [10.022, 1.356, 16.193], [1.422, 5.474, 18.103], [8.187, 1.248, 15.775], [3.83, 7.901, 14.288], [6.468, 1.045, 16.484], [5.338, 7.922, 12.688], [3.747, 5.458, 12.56], [3.145, 3.21, 19.808], [9.932, 1.668, 12.811], [2.092, 4.782, 13.526], [5.41, 9.38, 14.732], [9.986, 3.185, 19.776]]}, "structure_after_r2SCAN": {"cell_angstrom": [10.5, 10.5, 29.0], "elements": "O O Si O O O O O O Si Si Si Si O O Si O Si O O O Si Si O O Si O O Si O O O O Si O Si Si O O Si O O O O O O O O Si O O O Si O O O O Si Si Si Si O Si Si O O O O O Si O O Hf O O Hf O Hf Hf O O O Hf Hf O O Hf O Hf O Hf O O O Hf O Hf O O O O O Hf O O O O O O O O O O O O O O O O Hf O O Hf Hf O O O Hf O O Hf Hf O O O Hf O O Hf Hf O Hf Hf Hf Zr O Zr O O Zr O O Ga Zr O O O Ga Zr O O O O O Zr O O", "tags": "11001001010010001110111011101010100111100110100101100101011000010011101021212121212121112222221211111221222211121111211111121122221122221221212211111111111111111111111", "positions_angstrom": [[8.656, 7.205, 13.473], [4.486, 8.395, 9.944], [0.344, 5.976, 6.204], [9.718, 9.804, 5.392], [4.18, 4.02, 10.505], [4.152, 6.838, 7.89], [7.251, 0.693, 5.276], [7.709, 4.938, 14.232], [0.529, 8.757, 7.511], [6.114, 0.776, 10.802], [0.458, 9.596, 8.883], [3.5, 6.407, 6.464], [7.624, 5.963, 10.653], [6.832, 5.11, 6.754], [0.654, 3.058, 7.935], [5.507, 4.121, 6.622], [6.912, 10.33, 9.744], [9.155, 8.712, 11.174], [7.868, 5.497, 9.143], [6.113, 8.684, 7.896], [2.883, 2.274, 8.921], [4.331, 2.921, 9.332], [8.82, 5.565, 13.254], [4.323, 5.068, 6.007], [0.381, 9.564, 14.504], [1.564, 9.344, 11.511], [6.048, 5.821, 11.019], [5.189, 3.599, 8.13], [1.27, 2.049, 8.998], [5.562, 2.706, 5.75], [5.467, 3.991, 15.311], [8.28, 10.356, 7.48], [7.099, 1.573, 11.732], [6.818, 10.139, 8.163], [4.544, 0.043, 5.36], [0.793, 1.87, 12.028], [4.931, 4.82, 11.701], [5.1, 10.311, 11.648], [9.624, 9.366, 9.768], [5.759, 1.071, 5.914], [3.595, 9.379, 7.511], [8.5, 5.114, 11.728], [5.176, 1.728, 9.946], [9.48, 6.137, 7.133], [6.237, 4.914, 17.761], [8.721, 3.647, 7.484], [3.735, 7.748, 5.502], [1.679, 9.199, 9.9], [0.486, 8.895, 5.877], [0.719, 2.35, 10.477], [0.203, 8.449, 11.924], [1.92, 6.02, 6.681], [4.563, 8.34, 8.315], [1.68, 2.981, 12.803], [1.916, 9.595, 5.432], [8.233, 7.46, 10.755], [0.292, 7.362, 5.307], [4.568, 8.806, 11.497], [6.583, 3.753, 14.145], [8.717, 0.44, 6.008], [3.476, 9.358, 5.882], [0.119, 4.393, 5.725], [10.071, 3.192, 6.719], [4.235, 4.929, 15.836], [9.642, 1.796, 6.007], [0.574, 0.648, 8.507], [2.986, 8.738, 12.121], [1.523, 0.376, 11.989], [5.756, 3.876, 12.74], [8.234, 5.179, 7.621], [8.292, 9.594, 12.185], [5.866, 0.78, 7.51], [6.477, 6.016, 22.008], [3.093, 5.777, 19.879], [4.728, 7.13, 21.717], [4.498, 0.231, 15.958], [6.476, 4.643, 23.48], [4.837, 4.367, 19.294], [1.23, 3.353, 23.108], [6.825, 8.428, 19.043], [2.979, 4.644, 23.478], [8.26, 0.4, 17.883], [8.229, 8.603, 23.104], [2.895, 1.816, 18.296], [1.231, 9.858, 21.521], [2.91, 1.458, 16.024], [6.578, 6.842, 17.616], [8.412, 6.13, 17.992], [2.977, 6.016, 22.005], [2.978, 9.893, 23.48], [9.978, 0.77, 22.004], [9.978, 4.646, 23.48], [2.978, 2.203, 23.534], [6.478, 7.453, 23.532], [1.306, 9.564, 19.418], [1.23, 4.607, 21.524], [8.054, 4.542, 19.307], [10.066, 5.785, 19.881], [7.086, 7.748, 15.854], [3.825, 5.096, 17.406], [6.416, 0.378, 19.829], [8.226, 4.608, 21.525], [8.229, 3.352, 23.107], [9.901, 8.537, 19.281], [9.978, 2.205, 23.532], [2.977, 7.452, 23.53], [4.728, 1.881, 21.717], [9.978, 7.456, 23.532], [2.912, 9.396, 15.427], [7.466, 2.396, 14.289], [8.161, 2.924, 17.76], [8.227, 9.857, 21.52], [4.73, 2.608, 18.035], [10.03, 0.545, 19.853], [1.161, 2.826, 17.942], [4.742, 7.746, 17.945], [8.228, 7.132, 21.716], [10.077, 7.232, 16.039], [6.417, 5.834, 19.93], [6.538, 1.789, 18.315], [1.452, 8.191, 17.868], [4.41, 10.469, 17.898], [9.9, 1.828, 18.209], [6.478, 0.767, 22.007], [6.517, 3.198, 19.783], [2.777, 0.555, 19.855], [9.978, 9.896, 23.473], [1.229, 8.603, 23.104], [4.728, 9.854, 21.523], [1.23, 1.884, 21.717], [8.297, 9.695, 19.473], [1.136, 4.298, 19.45], [4.729, 4.605, 21.522], [6.479, 2.203, 23.533], [6.479, 9.894, 23.479], [4.729, 8.6, 23.106], [3.053, 8.471, 19.742], [8.228, 1.884, 21.716], [2.978, 0.767, 22.008], [0.079, 7.65, 14.28], [1.228, 7.133, 21.715], [4.891, 9.263, 19.427], [9.977, 6.018, 22.008], [4.729, 3.352, 23.106], [10.25, 6.922, 18.016], [1.135, 0.286, 17.755], [7.094, 8.624, 14.145], [2.888, 4.385, 15.09], [8.01, 10.368, 14.511], [2.936, 6.896, 18.259], [10.412, 5.405, 13.557], [1.956, 6.963, 14.052], [8.285, 0.919, 12.909], [1.156, 0.357, 15.74], [4.484, 6.489, 15.336], [9.903, 1.445, 16.045], [1.255, 5.598, 17.908], [8.046, 1.282, 15.737], [3.742, 7.96, 14.239], [6.269, 1.164, 16.318], [5.313, 7.934, 12.652], [3.672, 5.513, 12.478], [2.965, 3.301, 19.644], [9.901, 1.691, 12.765], [2.009, 4.843, 13.456], [5.286, 9.435, 14.641], [9.818, 3.311, 19.591]]}, "run_times": ["melt and quench of 2 cells with the learned potential PET-MAD, 64 runs (167 atoms): 3,161 to 8,061 s each on 4 vCPUs (AMD EPYC).", "r²SCAN relaxation, 128 runs (167 atoms): 102 to 1,540 s each on 16 vCPUs (AMD EPYC, Intel Xeon).", "HSE06 single point, 4 runs (167 atoms): 429 to 644 s each on 16 vCPUs (AMD EPYC)."]}